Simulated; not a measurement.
{"formula": "VN", "space_group": "Fm-3m", "property": "the elastic constants, and the bulk, shear and Young's moduli", "method": {"name": "small strains, starting from the crystal as relaxed in vdW-DF-cx", "program": "VASP 6.6.1", "run_in": "vdW-DF-cx", "as_run": ["VASP strained the relaxed crystal, in vdW-DF-cx."], "in_general": "The cell is strained slightly along each independent direction, its atoms are relaxed, and the elastic constants are read from the stresses, in the ground state's own method and magnetic order. The moduli are Hill's means for a dense polycrystal at 0 K. They say how a perfect crystal gives at first, and nothing of when it yields or breaks. Our DFT code, VASP or ABINIT gives the forces and stresses, and our own scripts fit the constants to them. Outside our DFT code they also relax the atoms, and they correct VASP's stress for its cutoff."}, "notes": ["VASP strained the relaxed crystal, in vdW-DF-cx."], "values": {"bulk_modulus_in_GPa": 340, "shear_modulus_in_GPa": 168, "Young's_modulus_in_GPa": 433}, "structure": {"cell": {"a": 4.084}, "sites": [["V", "4a", 0, 0, 0], ["N", "4b", 0.5, 0.5, 0.5]], "relaxed_in": "vdW-DF-cx", "starting_structure": "a measured one from the Crystallography Open Database"}, "notes_on_the_results": {"notes": ["Elastic constants in GPa (atoms relaxed under strains of about 2%): C₁₁ = 675, C₁₂ = 172, C₄₄ = 128.", "A polycrystal, by Hill's mean: bulk modulus 340 GPa, shear modulus 168 GPa, Young's modulus 433 GPa, Poisson's ratio 0.29."]}, "run_times": {"this_calculation": ["The learned potential PET-OMat, finite-difference Hessian to precondition DFT's relaxation, 2 runs (2 atoms): 1 s each on 4 vCPUs (AMD EPYC).", "VASP, vdW-DF-cx relaxation in a fixed cell for the elastic constants, 2 runs (2 atoms, 28×28×28 k-mesh, 1 step): 1.8 min each on 16 vCPUs.", "Together these used 58 vCPU-minutes."]}}